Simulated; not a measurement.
{"formula": "GaAlO3", "space_group": "Pna2_1", "property": "point defect", "of": {"defect": "Ga on Al's site", "site": ["Al", "4a", 0.1888, 0.1576, 0.4093]}, "method": {"name": "r²SCAN supercell at one k-point, searched from several starting structures in PBEsol, corrected for its size, and set against HSE06's band edges", "program": "VASP 6.6.1, with our DFT code for the band edges and the permittivity, and pydefect 0.10.1 for the correction"}, "notes": ["O₂ is taken as no richer than at 1000 K and 1 bar, and all else is at 0 K.", "An electron that might trap itself beside it wasn't sought. Only the nearest neighbours are listed, so longer bonds may be left out. HSE06 often makes so wide a gap too narrow, by a few tenths of an eV or, in the widest, by over 2 eV, so levels may lie further from one edge or both than is given, and one just inside the true gap may be missed. The edges' error also passes into the formation energies of charged states, and of those with a shallow or localised carrier.", "The remaining notes are on the crystal's structure and ground state.", "The gap in r²SCAN is typically 20 to 30% too narrow, by our tests."], "caution": "Some of these results are doubtful; see the notes after them.", "values": {"host_band_gap_eV": 5.28, "stable_charges": [0], "transition_levels": [], "formation_energy_with_fermi_level_at_valence_band_top_eV": {"0": 0.05}, "formation_energy_with_fermi_level_in_mid_gap_eV": 0.05, "growth_for_these_energies": {"favours_the_defect": "most", "chemical_potentials_from_elements_at_0_K_eV": {"Ga": -0.18, "Al": -3.23}, "in_equilibrium_with": ["the phases into which the crystal would decompose, in its place", "solid Al₂O₃ from the Materials Project", "solid Ga₂O₃ from the Materials Project"]}}, "structure": {"cell": {"a": 4.94, "b": 8.513, "c": 9.063}, "sites": [["Ga", "4a", 0.1811, 0.1495, 0], ["Ga", "4a", 0.1848, 0.8421, 0.1862], ["Al", "4a", 0.1787, 0.4659, 0.2016], ["Al", "4a", 0.1888, 0.1576, 0.4093], ["O", "4a", 0.0175, 0.6793, 0.0592], ["O", "4a", 0.0301, 0.3359, 0.0597], ["O", "4a", 0.0372, 0.0126, 0.5605], ["O", "4a", 0.1491, 0.8308, 0.8223], ["O", "4a", 0.1511, 0.5073, 0.7909], ["O", "4a", 0.1685, 0.155, 0.7954]], "relaxed_in": "r²SCAN", "starting_structure": "a calculated one from the Materials Project"}, "ground_state": {"method": "r²SCAN", "program": "our DFT code", "energy_above_hull_meV_per_atom": 30, "magnetic_order": "none"}, "notes_on_the_results": {"notes": ["Charges from +2 to −2 were calculated, in a supercell of 80 atoms whose images lie 9.8 Å apart. There, at one mean-value k-point, away from Γ, VASP relaxed 18 defect structures with PBEsol, and then, with r²SCAN, the best at each charge that the defect held. A relaxation stops, often at its first step in the second functional, once it is predicted to gain under 4 meV more in the first or 8 meV in the second, and that gain is counted. One that runs out of steps may have up to 50 meV left. The size correction (after Kumagai and Oba) uses a static permittivity of 13.6 to 15.5 by axis. Of two sites it is on the one that is lowest at a charge of 0, by 0.09 eV in PBEsol. Its other charges were started only there, and on another site its levels may differ.", "Aligned by the mean electrostatic potential, HSE06's valence-band top lies 0.87 eV below r²SCAN's, and its conduction-band bottom 0.26 eV above r²SCAN's, whose gap is 4.15 eV with the supercell's settings. Unless it is said below, a deep level stays put while those edges move, so its depth changes by that edge's shift.", "At a charge of 0, it has 6 O at 1.90 to 2.26 Å, where Al had 6 O at 1.85 to 2.19 Å. At a charge of +1 the defect has the localised hole. 82% of its orbital is on one O. The O's 3 bonds to Al, of 1.80 to 1.86 Å, lengthen by between 0.14 and 0.18 Å.", "These energies put the crystal 30 meV per atom above its competing phases of other formulas, which is within the functional's error, so it is taken as level with them, which narrows the chemical potentials' range or fixes them.", "The following capture's numbers are only for information, and aren't settled, since the energy of one of its two charges isn't. At a charge of +1 the defect can capture an electron from the conduction-band bottom, which frees 3.98 eV. The atoms then move, by 2.3 amu^½ Å in mass-weighted distance, and give 1.50 eV to phonons, so the emission peaks at 2.48 eV. Of that relaxation, 0.46 eV is the correction for the cell's size, mostly for the ions' polarisation beyond it. The motion and its forces are only those within the cell. By the forces that set off that motion, the phonons' mean energy is 66 meV, and so the Huang–Rhys factor is 23. That makes the band 0.74 eV wide at half its height in the cold, and 0.80 eV at 300 K. The two states' parabolas cross 1.0 eV up, which is the classical barrier to capture without light. Any error in HSE06's gap passes into these energies.", "A hole traps itself beside it by 1.30 eV, and in the perfect crystal by 1.29 eV, so the defect hardly binds it, and the energy and levels at a charge of +1 aren't counted.", "These numbers aren't settled, and are only for information. With the Fermi level at the valence-band top, the formation energy came out at 0.34 eV at a charge of +2 and −1.25 eV at +1. A localised carrier's energy is from an orbital of the distorted cell without it, and moves with its band edge from r²SCAN to HSE06. Counted from the valence-band top, the runs put the level (+1/0) at 1.30 eV.", "Another form of this crystal is 3 meV per atom lower, so this one may be unstable to a distortion that this supercell can't hold."], "on_the_method": {"known_error": "This sort of defect wasn't checked systematically, but donors' levels deeper than 0.1 eV were 0.4 eV from measured ones on average, and anion vacancies' 0.6 eV; formation energies were 0.5 eV off for Schottky and Frenkel pairs, nearly all in halides, and a like calculation of neutral oxygen vacancies was 0.8 eV off."}}, "run_times": {"this_property": ["Our DFT code, r²SCAN single point (40 atoms, 24 k-points): 20 s on 4 vCPUs (AMD EPYC).", "Our DFT code, HSE06 single point with band energies (40 atoms, 16 k-points, bands at 1 k-point): 2.2 min on 16 vCPUs (AMD EPYC).", "Our DFT code, r²SCAN single point with band energies (40 atoms, 54 k-points, bands at 4 k-points): 14 s on 16 vCPUs (AMD EPYC).", "Our DFT code, r²SCAN DFPT Γ-point phonons, permittivity and Born charges with their ground state (40 atoms, 24 k-points, further k-points of its own for the field's response): 2.5 min on 16 vCPUs (AMD EPYC).", "pydefect, finite-size charge corrections, 20 runs: 2 to 4 s each on 4 vCPUs, summing to 45 s.", "Its runs, timed or not, include those on the perfect crystal, and any on an element, but not those behind its hull of competing phases."]}}